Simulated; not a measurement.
{"formula": "AgBiCr2O8", "space_group": "P-3m1", "property": "electric field gradients and quadrupole couplings", "method": {"name": "r²SCAN", "program": "dft", "known_error": "In our tests on 74 crystals, 83 quadrupole couplings of various elements lay typically 10% from the measured ones, and within 25% four times in five, though small ones can be far off."}, "notes": ["The gradients are for atoms at rest. Vzz is the tensor's principal value of largest size. A coupling is the size of eQVzz/h, for the isotope's tabulated quadrupole moment Q (Stone, IAEA, INDC(NDS)-0833, 2021, and for Bi arXiv:2503.19488). A site's number counts its element's sites in the structure's order. The gradients are calculated with harder PAW data than usual, which can change the gradients at elements other than Bi by about a tenth.", "Spin–orbit coupling is left out, which can move the gradients at and beside Bi. In our tests it moved some heavy elements' by next to nothing, and Bi's in Bi₂Se₃ by over half.", "The remaining notes are on the crystal's structure and ground state.", "The gap in r²SCAN is typically 20 to 30% too narrow, by our tests.", "With spin–orbit coupling a gap in r²SCAN is usually too narrow, so it needn't be nearer the real one than the gap without."], "caution": "The crystal's structure or ground state is in some doubt; see the notes after the results.", "structure": {"cell": {"a": 5.76, "c": 6.642}, "sites": [["Ag", "1a", 0, 0, 0], ["Bi", "1b", 0, 0, 0.5], ["Cr", "2d", "1/3", "2/3", 0.1905], ["O", "2d", "1/3", "2/3", 0.9528], ["O", "6i", 0.1745, 0.8255, 0.2702]], "relaxed_in": "r²SCAN", "starting_structure": "a calculated one from the Alexandria database"}, "values": {"sites": {"Ag": {"Vzz_1e21_V_per_m2": -4.13, "asymmetry": 0.0}, "Bi": {"Vzz_1e21_V_per_m2": -4.37, "asymmetry": 0.0, "Vzz_axis": "along c", "isotope": "209Bi", "quadrupole_coupling_size_MHz": 44.6, "highest_NQR_line_MHz": 7.43}, "Cr": {"Vzz_1e21_V_per_m2": -0.43, "asymmetry": 0.0, "isotope": "53Cr", "quadrupole_coupling_size_MHz": 1.56, "highest_NQR_line_MHz": 0.778}, "O1": {"Vzz_1e21_V_per_m2": 1.99, "asymmetry": 0.0, "isotope": "17O", "quadrupole_coupling_size_MHz": 1.23, "highest_NQR_line_MHz": 0.369}, "O2": {"Vzz_1e21_V_per_m2": 5.45, "asymmetry": 0.04, "isotope": "17O", "quadrupole_coupling_size_MHz": 3.37, "highest_NQR_line_MHz": 1.01}}}, "ground_state": {"method": "r²SCAN", "program": "dft", "energy_above_hull_meV_per_atom": 53, "magnetic_order": "none"}, "notes_on_the_results": {"notes": ["By Löwdin's projections, Bi's p orbital along the axis of Vzz holds 0.49 electrons, and the two across it 0.46 each on average. These counts move charge from anions to cations, so they compare only between sites with like neighbours, and to about 0.03 electron. In our tests an imbalance of under 0.2 electron followed the gradient poorly.", "The remaining notes are on the crystal's structure and ground state.", "The crystal lies 53 meV per atom above another structure of this formula, a measured one (COD 2105338) in space group I-4."]}, "run_times": {"this_property": ["r²SCAN single point with electric field gradients (12 atoms, 288 k-points, 800 eV cutoff): 25 s on 4 vCPUs (AMD EPYC).", "r²SCAN single point (12 atoms, 288 k-points): 14 s on 4 vCPUs (AMD EPYC).", "Together these used 2.6 vCPU-minutes."]}}